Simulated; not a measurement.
{"step": "Al(CH3)3Cl* → Al(CH3)2Cl* + CH3*", "face": "Ni₂Al₃(10-11)", "about": "Part of a network of reactions for the thermal atomic layer deposition of Ni2Al3 on itself. The slab was cut from the crystal at rev-vdW-DF2's lattice (a = 4.023, c = 4.895 Å), and is 8.5 Å thick, with its lowest 56% of atoms held and Al outermost. In rev-vdW-DF2 it had the lowest surface energy of 27 endings of 9 low-index faces that aren't polar, each in its smallest cell, at chemical potentials midway between those of the film's equilibria with its two neighbouring solids. In rev-vdW-DF2's tests of this slab with Cl, CO and an adatom, a finer k-mesh than the energies' moved an energy of adsorption by up to 0.01 eV (0.9%), a wider cell (where the site was the same) by 0.01 eV (0.9%), and more held layers by 0.04 eV (2.9%), where the percentages are of those energies' mean size.", "method": "Plane-wave PAW DFT in our DFT code. rev-vdW-DF2 made the structures and vibrations, from starts that learned potentials proposed, and r²SCAN+rVV10, optB88-vdW and RPBE are single points on those structures. optB88-vdW is close kin to rev-vdW-DF2, so their agreement shows little, and RPBE has no dispersion, so it binds large fragments too weakly. A star marks what is adsorbed. Each fragment is alone in its cell on a clean face, where a film that grows is crowded and rough. Energies are electronic, with no zero-point energy unless they say so. The slab is Al60Ni30, with its lowest 50 atoms held, in a cell of 1.21 nm² by 27.5 Å, with a dipole correction. Its k-mesh is 2×2 shifted for structures and 3×3 for energies, which are extrapolated from a Gaussian smearing of 0.2 eV. Each energy had a search for lower electronic states. rev-vdW-DF2's also tested for a magnet, and the other methods have spin only where it found one. Wavenumbers are with the slab held still, so by the reduced mass the stretch of a bond to one of its atoms is too low, by up to about half where that atom is much the lighter. Reactants and products are each at their lowest found, and apart, from runs that aren't among those timed here. For a metal complex that any cycle doses, a whole silane, H2, O2, O3 and N2O, that is only among the forms in which it lands from the gas. Atoms count as bonded within 1.22 times the sum of their covalent radii plus 0.1 Å, and hollows of different stacking aren't told apart.", "search": "The learned potential PET-MAD began 18 scans and 40 guesses with the bonds half made, and refined the lowest, which it also tried at 24 other places. Another learned potential climbed from 32 copies of the lowest tops. DFT tried 3 of the lowest paths, and a lower one may exist. Moves between sites and conformers are taken to be faster than the step. One calculator jumped between all these structures, which is the likely cause of any warning on its trajectory's energy.", "known_errors": ["Against 15 barriers of small molecules on Ru, Rh, Ir and NiAl, derived from measurements (three are those of functionals that match molecular beams, one of them RPBE), the mean absolute error was 0.41 eV (46% of the mean size) in rev-vdW-DF2, 0.50 (55%) in r²SCAN+rVV10, 0.35 (39%) in optB88-vdW and 0.16 (18%) in RPBE. On average rev-vdW-DF2 put the 7 from the gas 0.56 eV (77%) too low, the 5 splittings on the surface 0.29 eV (31%) too low and the 3 recombinations 0.28 eV (22%) too high. In rev-vdW-DF2, 29 differences between them of over 0.2 eV (0.87 on average) were 58% off, and 86% had the right sign. So rev-vdW-DF2 missed our pass mark (0.2 eV and 25%, with differences under 50% off and 85% right in sign). RPBE met it. Trends between faces are barely tested. No measured case had a halogen, a precursor or a large ligand, or was on Mo or a silicide.", "In all 26 whole reactions that were checked against tabulated enthalpies (of metal halides, carbonyls and RuO₄), all four methods put the way from the gaseous precursor to the film too far uphill, by a mean 1.6 to 1.9 eV a molecule (47% to 57% of the mean size). Their spread doesn't show this error, and how it's shared among the steps is unknown.", "A random 162 steps were searched again on PET-MAD alone, about three times as hard and from another seed. In rev-vdW-DF2 its top was over 0.1 eV lower (about 14% of a typical barrier) in 24, and that much higher in 11. Only 10 of the lower ones were converged saddles that lead to the products, and those were at most 0.5 eV lower.", "As a test of the program alone, VASP made r²SCAN+rVV10 single points on the same structures for 1099 steps of smaller fragments without spin. Its barriers differed from our DFT code's by a mean 0.004 eV (0.6% of their mean size), and by at most 0.03."], "outcome": "On the lowest proposed path DFT found no saddle, and its start relaxed straight to the products. The top is no stationary point: DFT relaxed it with its reacting coordinates held where PET-MAD's path was highest, and with springs on any other bond within the adsorbate that was about to part.", "top_above_the_reactants_eV": {"rev-vdW-DF2": 0.1, "r²SCAN+rVV10": 0.0, "optB88-vdW": 0.21, "RPBE": 0.52, "range": "0.52 eV, 251% of their mean size (0.21 eV without RPBE)"}, "reaction_energy_eV": {"rev-vdW-DF2": -0.83, "r²SCAN+rVV10": -0.82, "optB88-vdW": -0.82, "RPBE": -0.72, "range": "0.11 eV, 14% of their mean size (0.01 eV without RPBE)", "signs": "agree"}, "rates": {"about": "By transition-state theory, at kT/h over the highest in free energy of the top and the two sides, with no tunnelling, diffusion or count of equivalent paths. Where two fragments meet, a constant is per site, and is to be multiplied by both coverages. The adsorbate's atoms vibrate harmonically on a rigid slab, with imaginary modes and those under 50 cm⁻¹ raised to that, which understates the entropy of what is loosely bound.", "°C": [200, 300, 400], "forward": {"rev-vdW-DF2_zero_point_change_to_the_top_eV": 0.01, "rev-vdW-DF2_prefactor_over_the_top_at_300_°C_per_s": "9.9e+10", "log10_rate_constant_per_s": {"rev-vdW-DF2": [9.8, 10.0, 10.1], "r²SCAN+rVV10": [10.9, 10.9, 10.9], "optB88-vdW": [8.7, 9.1, 9.3], "RPBE": [5.3, 6.3, 7.0], "range": [5.6, 4.6, 3.9], "range_without_RPBE": [2.2, 1.8, 1.6]}}, "backward": {"rev-vdW-DF2_zero_point_change_to_the_top_eV": 0.04, "rev-vdW-DF2_prefactor_over_the_top_at_300_°C_per_s": "2.6e+11", "log10_rate_constant_per_s": {"rev-vdW-DF2": [1.1, 2.9, 4.1], "r²SCAN+rVV10": [2.2, 3.8, 4.9], "optB88-vdW": [0.1, 2.0, 3.4], "RPBE": [-2.2, 0.1, 1.8], "range": [4.4, 3.7, 3.1], "range_without_RPBE": [2.1, 1.8, 1.5]}}}, "in_rev-vdW-DF2": {"apart": {"Al(CH3)3Cl*": "C to 1 Al; Cl to 1 Al", "Al(CH3)2Cl*": "Al to 2 Al; C to 1 Al; Cl to 1 Al", "CH3*": "C to 1 Al"}, "along_the_path": {"top": {"eV_against_the_top_on_the_structures_mesh": 0.0, "parting_Al1–C2_Å": 2.29, "bonded": "Al to 4 Al and 1 Ni; C to 1 Al (×2); Cl to 1 Al"}, "after": {"eV_against_the_top_on_the_structures_mesh": -0.03, "parting_Al1–C2_Å": 3.03, "bonded": "Al to 4 Al and 1 Ni; C to 1 Al (×2); Cl to 1 Al"}}, "at_the_top": {"bonds_to_the_slab_Å": {"Al1–Al(s)": [2.65, 2.78, 2.83, 3.1], "Al1–Ni(s)": [2.83], "C2–Al(s)": [2.14], "C10–Al(s)": [2.07], "Cl14–Al(s)": [2.43]}, "own_bonds_Å": {"Al1–C2": 2.29, "Al1–C6": 1.98, "Al1–Cl14": 2.31}, "bader_charge_e": -1.35, "bader_charges_e": {"Al1": 1.84, "C2": -0.85, "C6": -0.69, "C10": -0.74, "Cl14": -0.88}, "work_function_eV": {"clean": 3.87, "with_it": 3.84}, "d_band_centre_of_the_bonded_atoms_when_clean_eV": -2.25, "largest_move_of_a_slab_atom_Å": 0.42, "wavenumbers_cm-1": "60 71 82 91 104 112 135 159 178 191 254 270 277 294 321 377 413 592 607 614 643 654 659 716 1172 1200 1213 1371 1378 1379 1384 1395 1412 2885 2900 2913 2958 2977 2992 3011 3019 3028", "structure_Å": "Al1 0.00 0.00 1.91; C2 2.03 -1.01 2.29; H3 1.73 -0.49 3.22; H4 2.01 -2.08 2.53; H5 3.08 -0.68 2.17; C6 -0.87 -1.13 3.29; H7 -0.47 -2.16 3.25; H8 -1.96 -1.18 3.18; H9 -0.65 -0.72 4.29; C10 -2.13 1.53 2.29; H11 -3.07 1.02 2.56; H12 -2.32 2.62 2.28; H13 -1.45 1.39 3.15; Cl14 1.04 1.99 2.46; Ni(s) -0.01 0.24 -0.91; Al(s) -1.17 -1.63 -0.08; Al(s) -1.90 1.20 0.27; Al(s) 1.71 -1.04 0.17; Al(s) 1.16 2.18 0.04"}}, "run_times": ["a search for a fragment's poses with the learned potential PET-MAD (104 atoms): 1,334 s on 16 vCPUs (Intel Xeon).", "a search for a step's saddles with the learned potential PET-MAD (104 atoms): 1,555 s on 16 vCPUs (AMD EPYC).", "rev-vdW-DF2 search for a saddle and its ends in our DFT code, with the learned potential PET-MAD choosing the steps, 2 runs (104 atoms): 536 to 2,590 s each on 16 vCPUs (Intel Xeon).", "rev-vdW-DF2 relaxation of a slab in our DFT code (90 atoms): 31 s on 16 vCPUs (AMD EPYC).", "rev-vdW-DF2 single point on a slab in our DFT code, with a search for lower electronic states, 3 runs (90 to 104 atoms): 22 to 587 s each on 16 vCPUs (AMD EPYC, Intel Xeon).", "r²SCAN+rVV10 single point on a slab in our DFT code, with a search for lower electronic states, 2 runs (90 to 104 atoms): 209 to 284 s each on 16 vCPUs (Intel Xeon).", "optB88-vdW single point on a slab in our DFT code, with a search for lower electronic states, 2 runs (90 to 104 atoms): 117 to 123 s each on 16 vCPUs (Intel Xeon).", "RPBE single point on a slab in our DFT code, with a search for lower electronic states, 2 runs (90 to 104 atoms): 51 to 205 s each on 16 vCPUs (AMD EPYC, Intel Xeon).", "searches for saddles and their ends with a learned potential, and not DFT (104 atoms): 18 s on one shared H100.", "rev-vdW-DF2 force constants of an adsorbate by finite differences in our DFT code, 3 runs (104 atoms): 311 to 906 s each on 16 vCPUs (AMD EPYC, Intel Xeon)."]}